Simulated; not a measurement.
{"formula": "Sr2CeBiO6", "space_group": "P2_1/c", "property": "magnetic ground state among collinear orders", "method": {"name": "r²SCAN", "program": "dft", "known_error": "On compounds of Ce, Yb and the actinides in our tests, it told rightly whether a magnet has a net moment or is an antiferromagnet in 29 of 41, and gave moments to 30 of 43 that have no magnetic order. Its competing phases and elements may have used any of our builds. Put on one zero, their energies agreed within 0.13 meV per atom in nine of ten, but about one magnetic run in fifty ended in another state."}, "notes": ["The values leave out spin–orbit coupling.", "r²SCAN leaves the 4f electron of trivalent Ce at the Fermi level, which can make an insulator a metal. A partly filled 4f shell has several states in r²SCAN, and a calculation can end in one that is up to 0.1 eV per atom above the lowest.", "This is the lowest state found from seven collinear starts."], "caution": "Some of these results are doubtful; see the notes after them.", "structure": {"cell": {"a": 5.982, "b": 6.157, "c": 10.423, "beta": 124.86}, "sites": [["Sr", "4e", 0.264, 0.0496, 0.7502], ["Ce", "2a", 0, 0, 0], ["Bi", "2d", 0.5, 0, 0.5], ["O", "4e", 0.1452, 0.0418, 0.2505], ["O", "4e", 0.2573, 0.7031, 0.0562], ["O", "4e", 0.3555, 0.2023, 0.0556]], "relaxed_in": "r²SCAN", "starting_structure": "a calculated one from the Materials Project"}, "values": {"magnetic_order": "none", "kind_of_order_is_decided_in_this_method": true, "net_moment_μB_per_formula_unit": 0.0}, "ground_state": {"method": "r²SCAN", "program": "dft", "energy_above_hull_meV_per_atom": 50}, "notes_on_the_results": {"notes": ["Learned potentials relaxed some other structures of this formula and put them higher, and DFT didn't calculate them, so one may still be lower.", "By the formula's charges, its Bi has a partly filled s shell, so in the real crystal those ions may split into two valences and open a gap. In our tests BaBiO₃, SrBiO₃ and BiO₂ were metals with one Bi site, but had gaps in lower forms with two."]}}